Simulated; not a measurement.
{"formula": "Li2BaSiO4", "space_group": "P6_3cm", "property": "large polarons", "method": {"name": "r²SCAN, by Fröhlich's model and Feynman's solution of it, from the band masses, the Born charges and the vibrations at Γ", "program": "dft", "known_error": "In our tests on six simple semiconductors and halides, the electrons' coupling lay within 20% of the value that follows from measurements in five (listed by Devreese, arXiv:cond-mat/0004497) and was half of it in CuCl (whose measured phonon we took from memory), and holes, edges of d or f bands and compounds of Pb, Bi or Po weren't tested."}, "notes": ["Masses are in electron masses, at the polar phonons' energy from each band edge, and α is the Fröhlich coupling. The model leaves out short-range forces, which can trap a carrier whatever its α.", "The remaining notes are on the crystal's structure and ground state.", "The gap in r²SCAN is typically 20 to 30% too narrow, by our tests."], "values": {"electron_frohlich_coupling": 3.53, "electron_polaron_binding_meV": 165, "electron_polaron_mass_m_e": 1.1, "hole_frohlich_coupling": null, "hole_polaron_binding_meV": null, "hole_polaron_mass_m_e": null, "mean_longitudinal_polar_phonon_meV": 44}, "structure": {"cell": {"a": 8.101, "c": 10.581}, "sites": [["Li", "6c", 0.2262, 0, 0], ["Li", "6c", 0.2671, 0, 0.3615], ["Ba", "6c", 0.4265, 0, 0.6486], ["Si", "2a", 0, 0, 0.2327], ["Si", "4b", "1/3", "2/3", 0.4022], ["O", "2a", 0, 0, 0.391], ["O", "4b", "1/3", "2/3", 0.2481], ["O", "6c", 0.1926, 0, 0.1859], ["O", "12d", 0.2241, 0.4462, 0.9529]], "relaxed_in": "r²SCAN", "starting_structure": "a measured one from the Crystallography Open Database"}, "ground_state": {"method": "r²SCAN", "program": "dft", "energy_above_hull_meV_per_atom": 0, "magnetic_order": "none"}, "notes_on_the_results": {"notes": ["ε∞ is 2.92 and ε₀ is 12.3, and 1/ε∞ − 1/ε₀, as a mean over directions, is 0.261. The longitudinal polar modes that screen most lie between 15 and 122 meV. One mean stands for them only roughly.", "Electrons, at Γ: the conductivity mass is 0.51, and α uses ⟨√m⟩² = 0.50. Summed over the polar modes, α is 3.53, and with a mean phonon of 44 meV the length √(ħ/2mω) is 13.1 Å. The polaron is bound by 165 meV, and its mass is 1.1.", "Holes, at Γ: by our interpolation, one of their bands is flat, or curves the other way, in some direction, so no mass is given, and the model isn't applied.", "Each band within 0.12 eV of an edge is calculated out to 0.4 Å⁻¹ from it, and interpolated smoothly between the calculated directions. The conductivity mass is from the carriers' mean squared speed in those bands, by Boltzmann's weights. Their kT is set to two fifths of the phonons' energy, so that a parabolic band's current would be carried at that energy.", "For the coupling and the range of masses, a band is taken as a parabola in each direction, which understates α and the polaron's mass where it flattens further out. Where it doesn't reach the phonons' energy, the parabola is fitted where it comes nearest to that, and is rough. In the coupling, a split-off band counts by its Boltzmann factor at 300 K, or is left out if it's over 0.04 eV away and flat in some direction. A polaron's mass is the conductivity mass times the factor that Feynman's whole solution gives for the ellipsoid that best fits its band."]}, "run_times": {"this_property": ["r²SCAN DFPT Γ-point phonons, permittivity and Born charges with their ground state (48 atoms, 3×3×3 k-mesh, further k-points of its own for the field's response): 2.6 min on 16 vCPUs (Intel Xeon).", "r²SCAN single point with band energies, 4 runs (48 atoms, 3×3×3 k-mesh): from 11 s (bands at 9 k-points) to 46 s (bands at 42 k-points) on 16 vCPUs, summing to 89 s.", "r²SCAN single point with band energies (48 atoms, 3×3×3 k-mesh, bands at 169 k-points): 3.0 min on 16 vCPUs (Intel Xeon).", "Together these used 1.9 vCPU-hours."]}}